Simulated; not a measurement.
{"formula": "Cu6WSiS8", "space_group": "P6_3mc", "property": "lattice thermal conductivity", "of": {"temperature_K": 600}, "method": {"name": "the phonons' Boltzmann equation with three-phonon, four-phonon and isotope scattering, and wave-like tunnelling between branches, on forces from r²SCAN", "program": "The DFT code, phono3py 4.13 and FourPhonon 1.3, with our own scripts for the force constants", "known_error": "In our test of r²SCAN near 300 K on 7 crystals with such strongly damped phonons, it was typically a factor of 1.4 from the measured value, and mostly too low."}, "notes": ["The crystal is taken as perfectly ordered, and any mixing of its elements on one kind of site, as in a solid solution, would usually lower the conductivity, and greatly if their masses differ widely.", "The conductivity is a mean over directions, for the perfect lattice as it is at 0 K, whether or not that survives to this temperature.", "The force constants were fitted to the forces in 46 randomly displaced supercells, with Born charges found by perturbation theory with r²SCAN.", "The strongest bonds set the cubic forces' share, which says little of a loosely held atom.", "The carriers' medians are weighted by the heat that each mode carries, and that of the free path needn't be the product of the other two. These medians follow whichever modes still carry the heat, so more scattering can raise them.", "Branches are counted from the lowest at each wavevector.", "The phonons' mesh has 147 wavevectors, and a listed mode's share of the heat is that of all its equivalent wavevectors together. The modes nearest Γ also stand for the longer waves that the mesh misses, so their shares, and those of the lowest frequencies, depend on the mesh. The four-phonon rates are sampled at random, so the lifetime and share of a mode that is scattered mostly that way can be far off.", "Tunnelling between branches is in the conductivity, and is left out of the shares of the heat and of the medians.", "An element's sites are numbered in the order in which the structure lists them.", "Wavevectors q are in the reciprocal axes of the conventional cell.", "The values leave out spin–orbit coupling.", "The remaining notes are on the crystal's structure and ground state.", "r²SCAN puts Cu's and Ag's filled d levels too high, so such a compound's gap is typically 0.6 to 1.1 eV too narrow, and can close."], "caution": "Some of these results are doubtful; see the notes after them.", "values": {"conductivity_W_per_m_K": 2.5, "conductivity_by_axis_W_per_m_K": {"a": 2.6, "b": 2.6, "c": 2.3}, "isotopically_pure_conductivity_W_per_m_K": 2.5, "conductivity_in_100_nm_grains_W_per_m_K": 1.5, "conductivity_by_axis_within_one_100_nm_grain_W_per_m_K": {"a": 1.5, "b": 1.5, "c": 1.4}, "frequency_below_which_heat_is_carried_in_100_nm_grains_cm-1": {"50%": 41, "90%": 57}, "percent_of_heat_by_the_lowest_three_branches_in_100_nm_grains": 69, "lattice_thermal_diffusivity_mm2_per_s": 1.1, "isochoric_heat_capacity_MJ_per_m3_K": 2.17, "heat_carriers": {"median_free_path_nm": 61, "median_speed_km_per_s": 2.2, "median_lifetime_ps": 25, "percent_of_heat_capacity_that_carries_half_the_heat": 0.44}, "frequency_below_which_heat_is_carried_cm-1": {"50%": 34, "90%": 52}, "percent_of_heat_by_frequency_cm-1": {"0 to 20": 17, "20 to 30": 22, "30 to 40": 19, "40 to 50": 23, "50 to 60": 14, "over 60": 5}, "percent_of_heat_by_branch": {"1": 31, "2": 30, "3": 13, "4": 7, "5": 16, "6": 0, "7 to 96": 4}, "modes_that_carry_the_most_heat": [{"branch": 2, "at": "q = (1/7, 0, 0)", "equivalent_wavevectors": 6, "frequency_cm-1": 17, "speed_km_per_s": 2.4, "lifetime_ps": 84, "percent_of_heat": 9.0}, {"branch": 3, "at": "q = (1/7, 0, 0)", "equivalent_wavevectors": 6, "frequency_cm-1": 33, "speed_km_per_s": 4.1, "lifetime_ps": 26, "percent_of_heat": 8.3}, {"branch": 1, "at": "q = (1/7, 0, 1/3)", "equivalent_wavevectors": 12, "frequency_cm-1": 26, "speed_km_per_s": 2.0, "lifetime_ps": 48, "percent_of_heat": 8.1}, {"branch": 1, "at": "q = (1/7, 0, 0)", "equivalent_wavevectors": 6, "frequency_cm-1": 17, "speed_km_per_s": 2.2, "lifetime_ps": 83, "percent_of_heat": 7.8}, {"branch": 5, "at": "q = (1/7, 0, 1/3)", "equivalent_wavevectors": 12, "frequency_cm-1": 50, "speed_km_per_s": 3.2, "lifetime_ps": 18, "percent_of_heat": 7.8}, {"branch": 2, "at": "q = (1/7, 0, 1/3)", "equivalent_wavevectors": 12, "frequency_cm-1": 29, "speed_km_per_s": 2.3, "lifetime_ps": 29, "percent_of_heat": 6.3}, {"branch": 5, "at": "q = (0, 0, 1/3)", "equivalent_wavevectors": 2, "frequency_cm-1": 43, "speed_km_per_s": 4.1, "lifetime_ps": 34, "percent_of_heat": 5.6}, {"branch": 1, "at": "q = (1/7, 1/7, 1/3)", "equivalent_wavevectors": 12, "frequency_cm-1": 35, "speed_km_per_s": 2.0, "lifetime_ps": 22, "percent_of_heat": 2.7}], "heat_capacity_weighted_anharmonic_linewidth_percent_of_frequency": 5.4, "that_linewidth_without_four_phonon_scattering_percent": 3.3, "cubic_forces_at_classical_thermal_displacements_percent_of_harmonic": 28, "four_phonon_percent_of_heat_carrying_phonons_scattering": 20, "tunnelling_percent_of_conductivity": 6}, "structure": {"cell": {"a": 7.459, "c": 12.28}, "sites": [["Cu", "6c", 0.1599, 0.8401, 0], ["Cu", "6c", 0.4962, 0.5038, 0.2494], ["W", "2b", "1/3", "2/3", 0.8773], ["Si", "2a", 0, 0, 0.246], ["S", "2a", 0, 0, 0.4205], ["S", "2b", "1/3", "2/3", 0.6939], ["S", "6c", 0.1581, 0.8419, 0.1864], ["S", "6c", 0.4982, 0.5018, 0.9377]], "relaxed_in": "r²SCAN", "starting_structure": "a guess, made by putting other elements into another crystal's structure, and relaxing or resizing it with learned potentials"}, "ground_state": {"method": "r²SCAN", "program": "dft", "energy_above_hull_meV_per_atom": 0, "magnetic_order": "none"}, "notes_on_the_results": {"notes": ["The conductivity would be 24% higher without four-phonon scattering, and unchanged in the relaxation-time approximation.", "Our own correction for the longest sound waves, which phono3py's mesh samples poorly, gives 21% of the conductivity.", "The grains' walls are taken to scatter every phonon. The conductivity in grains includes 0.16 W/(m K) of tunnelling, which was calculated again with the walls' scattering added to the modes' widths. The values by axis within one grain include tunnelling.", "Tunnelling isn't calculated again for the mean values without four-phonon scattering and with one isotope of each element, but is held at 0.16 W/(m K).", "By the fitted force constants, the lowest optical mode at Γ is 41 cm⁻¹, moving the atoms mostly perpendicular to c, with 48% of its kinetic energy on Cu (33% on Cu2 and 15% on Cu1), 26% on S and 24% on W; and the lowest mode of the waves that double the cell, at A, is 29 cm⁻¹, moving the atoms mostly perpendicular to c, with 46% of its kinetic energy on Cu (25% on Cu2 and 21% on Cu1), 28% on S (11% on S4) and 23% on W. Under 40 cm⁻¹ the fit can be off by tens of cm⁻¹, and can hide a weak instability. A mode can be low because its atoms are heavy, so these shares needn't show which atom is held most loosely.", "At 600 K its phonons are strongly damped. Heat then also shifts their frequencies, which is left out, and can change the value by a third or more.", "A separate calculation of its harmonic spectrum, by frozen waves, found no imaginary mode at its own wavevectors."]}, "run_times": {"this_property": ["Drawing of randomly displaced supercells: 3 s on 4 vCPUs (AMD EPYC).", "r²SCAN single point, 50 runs: from 18 s (128 atoms, 3 k-points) to 2.1 min (96 atoms, 12 k-points) on 16 vCPUs, summing to 47 min.", "r²SCAN DFPT permittivity and Born charges with their ground state (32 atoms, 75 k-points, further k-points of its own for the field's response): 2.9 min on 16 vCPUs (Intel Xeon).", "phono3py and FourPhonon, phonon Boltzmann transport with three-phonon scattering and randomly sampled four-phonon processes, after a fit of force constants to given forces (32 atoms, 147 three-phonon q-points): 2.7 min on 16 vCPUs (Intel Xeon).", "Together these used 14 vCPU-hours."]}}